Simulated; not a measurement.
{"formula": "TiRh3", "space_group": "Pm-3m", "property": "sound speeds, the Debye temperature, and rough estimates of the thermal conductivity", "method": {"name": "Christoffel's equation for sound, starting from the crystal as relaxed in PBE", "program": "dft", "run_in": "PBE", "by_quantity": ["Debye temperature, longitudinal speed of sound, transverse speed of sound: PBE, from the elastic constants"], "in_general": "The elastic constants, from strained cells in the ground state's own method, give the speeds and the Debye temperature. Cahill's model gives the conductivity of a glass, and Slack's formula a rough one for the crystal, with no scattering calculated and the anharmonicity guessed from Poisson's ratio. In our test on 51 measured crystals, with r²SCAN's elastic constants, Slack's was typically off by a factor of 2.6, either way. The ground state's own program gives the stresses. Our own scripts fit the elastic constants to them, and apply the published formulas."}, "values": {"longitudinal_sound_speed_of_a_polycrystal_in_km/s": 6.23, "shear_sound_speed_of_a_polycrystal_in_km/s": 3.52, "Debye_mean_of_the_sound_speeds_in_km/s": 3.88, "highest_sound_speed_in_any_direction_in_km/s": 6.63, "lowest_sound_speed_in_any_direction_in_km/s": 2.88, "acoustic_impedance_of_a_polycrystal_in_MRayl": 64.7, "Debye_temperature_from_the_elastic_constants_in_K": 477, "least_lattice_thermal_conductivity_at_300_K_by_Cahill's_model_in_W/(m_K)": 1.07, "lattice_thermal_conductivity_at_300_K_by_Slack's_formula_in_W/(m_K)": null}, "structure": {"cell": {"a": 3.848}, "sites": [["Ti", "1a", 0, 0, 0], ["Rh", "3c", 0, 0.5, 0.5]], "relaxed_in": "PBE", "starting_structure": "a measured one from the Crystallography Open Database"}, "notes_on_the_results": {"notes": ["Sound, from the elastic constants by the DFT code's PBE: in a polycrystal 6.23 km/s lengthwise and 3.52 in shear, from a bulk modulus of 231 GPa, a shear modulus of 129 GPa and a density of 10.39 g/cm³. Its acoustic impedance is 64.7 MRayl.", "The three waves' speeds in km/s are 5.78, 4.03 and 4.03 along a. Over all directions they range from 2.88 to 6.63.", "Debye temperature: 477 K, from a mean speed of 3.88 km/s, which is over the single crystal's directions and weights the slowest waves most.", "Cahill's model gives 1.07 W/(m K) at 300 K for the conductivity that its lattice would have as a glass, which is roughly the least that it could have.", "In PBE it is a metal, whose electrons carry and scatter heat, so Slack's estimate is left out."]}, "run_times": {"this_calculation": ["PBE relaxation in a fixed cell for the elastic constants, 2 runs (4 atoms, 19×19×19 k-mesh, 1 step): 7 to 10 s each on 16 vCPUs (Intel Xeon)."]}}